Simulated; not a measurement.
{"material": "amorphous Ge₃₄Sb₃₀Te₃₆", "family": "selector and phase-change alloys", "design": {"base": "Ge", "second": "Te", "second_percent": 36, "third": "Sb", "third_percent": 30, "fourth": null, "fourth_percent": 0}, "nominal_atomic_percent": {"Ge": 34.0, "Sb": 30.0, "Te": 36.0}, "method": "One cell of this glass, which learned potentials quenched from the melt and DFT then relaxed. One cell's values scatter about the glass's. The melts were cooled under a load, which was chosen to bring six trial glasses near their measured densities. So fast a quench leaves more disorder than a real glass has, and the composition may really crystallise or unmix. The cells were relaxed in r²SCAN+rVV10 at one k-point, without spin, first by VASP and then more tightly by our DFT code, which moved this cell's atoms by up to 0.04 Å. The density, the neighbours, the spectrum and HSE06's levels are our DFT code's, of the cells as it left them. The moduli, the formation energy and any dielectric constant are VASP's, of the cells as VASP had left them. A cell counts as relaxed if no force is over 0.15 eV/Å. A learned potential proposes how the ions follow a strain or a field, and directions in which it slides are pinned. That can leave one cell's modulus a fifth too high. The moduli are Voigt's averages, an upper bound. Neighbours are counted within 0.4 Å of the sum of their covalent radii but not across four-membered rings, and their means are over the atoms. The mean bond length averages each kind of bond's median. The formation energy is from the elements' crystals and molecules, whose runs had their own cutoff and k-meshes, with no correction. The electrons' responses are plain r²SCAN's. The spectrum is our DFT code's, of independent electrons on a 2×2×2 mesh, with the empty bands raised by HSE06's shift. Tauc's line is fitted where α is 100,000 to 400,000 per cm. The index is at 1550 nm, from that spectrum alone. The index leaves out the defects' absorption, below the Tauc gap or under 0.25 eV in r²SCAN. A nearly gapless cell's index can be a fifth from the others'. In plain r²SCAN this cell's gap is 0.29 eV at Γ, but 0.03 eV on the spectrum's mesh, so a gap at Γ overstates its band gap.", "check_against_measurements": {"summary": "Against measurements on chalcogenide films and glasses, this method's mean error, and its root-mean-square error in a change, were: density 3% low and 4% (32 cases, and 1 with no value); Young's modulus 14% low and 20% (32 cases); index 7% high and 11% (18 cases); dielectric constant κ 4% high and 24% (8 cases, and 2 with no value); Tauc gap 22% low and 29% (27 cases). Over amorphous materials of all sorts, they were 1% high and 2% for 50 bond lengths, and 1% high and 13% for 53 coordination numbers. Between like materials the Tauc gap did no better than predicting no change. There were too few cases to judge dielectric constant κ. No formation energy or thermal conductivity was compared. The check didn't have our DFT code's relaxation, spectra and levels, so the errors with those are untested.", "properties": {"density": {"bar": "met", "least_change_taken_as_resolved": "10%"}, "Young's modulus": {"bar": "missed, with an error in a change of 20%, against a bar of 13% and 44% for predicting no change", "least_change_taken_as_resolved": "22%"}, "refractive index": {"bar": "missed, with an error in a change of 11%, against a bar of 3.5% and 22% for predicting no change", "least_change_taken_as_resolved": "13%"}, "mean bond length": {"bar": "missed, with an error in a change of 2.7% among films, against a bar of 2% and 22% for predicting no change", "least_change_taken_as_resolved": "4%"}, "mean coordination number": {"bar": "missed, with an error in a change of 13% (15% among films), against a bar of 10% and 69% for predicting no change", "least_change_taken_as_resolved": "17%"}}, "failed": {"Tauc gap, between like materials": "an error in a change of 29%, against a bar of 9% and 24% for predicting no change"}}, "atoms_in_the_cell": {"Ge": 34, "Sb": 30, "Te": 36}, "density_g_per_cm3": 5.707, "youngs_modulus_gpa": null, "mean_coordination": 3.2, "mean_bond_length_angstrom": 2.759, "formation_energy_ev_per_atom": 0.089, "refractive_index": 5.253, "bulk_modulus_gpa": null, "shear_modulus_gpa": null, "hse06_gap_between_levels_at_gamma_ev": 0.449, "failures": ["It gave no response to a field. The electrons didn't reach self-consistency."], "structure_from_the_learned_potential": {"cubic_cell_side_angstrom": 14.523, "positions_angstrom": {"Ge": [[2.632, 2.604, 9.176], [12.309, 5.737, 11.066], [2.623, 9.804, 2.081], [4.423, 10.76, 3.546], [5.908, 9.941, 7.995], [11.577, 10.911, 5.654], [10.318, 3.941, 4.277], [3.657, 11.018, 7.664], [3.057, 6.392, 1.592], [6.486, 4.501, 12.109], [9.826, 12.609, 8.664], [11.948, 3.952, 6.243], [1.179, 13.868, 6.988], [12.361, 7.633, 4.589], [7.932, 10.205, 13.515], [5.067, 13.108, 13.219], [9.299, 11.166, 2.342], [10.041, 10.14, 0.211], [1.553, 3.223, 5.27], [8.485, 12.063, 12.069], [13.985, 6.849, 9.614], [8.022, 3.322, 6.737], [8.253, 10.889, 7.644], [1.708, 13.028, 0.104], [5.97, 8.911, 4.193], [8.398, 9.429, 3.876], [9.55, 9.461, 6.086], [2.345, 2.561, 13.241], [11.543, 7.897, 12.05], [13.218, 2.751, 2.711], [9.951, 1.855, 7.394], [1.381, 0.357, 3.089], [9.902, 2.786, 12.036], [11.86, 2.966, 8.699]], "Sb": [[6.571, 5.753, 9.694], [1.406, 13.805, 10.987], [13.676, 8.289, 0.712], [9.515, 1.655, 2.998], [11.72, 11.974, 13.771], [13.625, 9.567, 12.502], [0.813, 5.276, 7.99], [7.517, 8.334, 11.718], [13.922, 11.236, 9.89], [7.589, 13.153, 1.607], [5.883, 7.703, 6.557], [10.785, 11.475, 10.866], [5.939, 11.094, 0.436], [8.229, 5.501, 5.093], [10.914, 7.635, 0.141], [5.146, 9.518, 10.531], [6.42, 14.252, 7.164], [5.981, 4.523, 3.429], [8.539, 0.384, 9.062], [9.906, 8.837, 10.12], [13.328, 3.668, 12.503], [6.43, 2.034, 0.269], [7.328, 1.946, 11.996], [1.101, 7.643, 11.63], [11.686, 1.305, 1.051], [2.878, 7.156, 6.813], [10.999, 3.816, 14.266], [12.641, 8.966, 8.565], [5.467, 13.21, 3.613], [10.656, 0.247, 5.326]], "Te": [[11.659, 11.907, 3.22], [7.894, 6.087, 13.642], [4.551, 4.109, 13.95], [3.84, 4.703, 5.677], [0.208, 5.978, 13.941], [0.286, 1.223, 8.774], [1.313, 3.089, 2.476], [3.322, 13.43, 8.631], [13.998, 5.598, 5.471], [2.836, 0.798, 5.331], [6.739, 1.701, 5.129], [12.166, 12.829, 7.411], [14.505, 0.112, 13.537], [1.706, 4.2, 11.143], [3.554, 14.403, 1.465], [6.258, 12.52, 10.798], [1.81, 9.71, 9.123], [10.082, 4.7, 10.018], [5.659, 7.114, 2.256], [3.153, 8.548, 14.394], [2.539, 11.174, 5.334], [2.811, 11.7, 12.638], [10.657, 7.139, 6.698], [13.83, 9.59, 5.991], [8.139, 4.038, 1.291], [12.048, 5.118, 2.647], [1.72, 7.822, 3.525], [13.168, 1.735, 5.228], [3.944, 6.817, 9.695], [7.974, 12.511, 5.501], [9.528, 13.938, 13.581], [0.573, 11.445, 1.827], [11.792, 1.244, 11.101], [3.679, 1.086, 11.404], [9.367, 7.309, 2.807], [6.274, 3.149, 8.683]]}}, "structure_relaxed_by_dft": {"cubic_cell_side_angstrom": 14.609, "positions_angstrom": {"Ge": [[2.567, 2.537, 9.169], [12.315, 5.873, 11.136], [2.545, 9.794, 2.034], [4.388, 10.747, 3.485], [5.985, 9.828, 8.138], [11.559, 11.077, 5.59], [10.506, 4.038, 4.235], [3.728, 10.939, 7.65], [3.115, 6.395, 1.691], [6.541, 4.573, 12.148], [9.721, 12.624, 8.78], [12.058, 3.929, 6.277], [1.267, 13.876, 6.98], [12.369, 7.666, 4.667], [8.07, 10.259, 13.626], [5.101, 13.094, 13.359], [9.251, 11.244, 2.405], [10.14, 10.255, 0.306], [1.601, 3.256, 5.343], [8.641, 12.183, 12.235], [14.011, 6.877, 9.624], [8.213, 3.391, 6.804], [8.204, 10.937, 7.66], [1.614, 13.066, 0.012], [5.972, 8.958, 4.208], [8.391, 9.512, 3.95], [9.597, 9.586, 6.113], [2.257, 2.43, 13.202], [11.662, 8.071, 12.118], [13.362, 2.774, 2.697], [10.106, 1.936, 7.572], [1.441, 0.307, 3.152], [9.939, 2.795, 12.13], [12.026, 2.961, 8.915]], "Sb": [[6.638, 5.78, 9.713], [1.411, 13.717, 10.931], [13.62, 8.207, 0.781], [9.677, 1.771, 2.936], [11.774, 12.238, 14.134], [13.767, 9.717, 12.615], [0.842, 5.297, 8.037], [7.714, 8.398, 11.767], [14.102, 11.196, 9.965], [7.467, 13.158, 1.698], [6.024, 7.685, 6.548], [10.978, 11.788, 10.988], [5.994, 11.043, 0.424], [8.4, 5.592, 5.094], [10.915, 7.714, 0.055], [5.31, 9.66, 10.722], [6.425, 14.541, 7.275], [6.115, 4.508, 3.485], [8.606, 0.388, 9.121], [10.134, 9.143, 10.192], [13.364, 3.875, 12.584], [6.33, 2.088, 0.143], [7.339, 2.015, 11.987], [1.028, 7.724, 11.658], [11.82, 1.434, 0.97], [3.02, 7.164, 6.972], [11.025, 3.976, 14.333], [12.71, 9.036, 8.564], [5.349, 13.214, 3.646], [10.655, 0.357, 5.426]], "Te": [[11.589, 12.194, 3.207], [7.793, 6.176, 13.79], [4.474, 4.087, 13.843], [3.869, 4.767, 5.609], [0.229, 6.032, 13.973], [0.27, 1.08, 8.805], [1.395, 3.014, 2.517], [3.41, 13.348, 8.628], [14.079, 5.633, 5.549], [2.911, 0.833, 5.392], [7.082, 1.671, 5.126], [11.996, 12.966, 7.417], [14.47, 14.608, 13.393], [1.623, 4.12, 11.14], [3.522, 14.387, 1.406], [6.363, 12.535, 10.934], [1.788, 9.625, 8.951], [10.136, 4.689, 10.13], [5.727, 7.089, 2.295], [3.192, 8.467, 14.499], [2.547, 11.124, 5.344], [2.843, 11.694, 12.719], [10.656, 7.272, 6.844], [13.82, 9.75, 5.856], [8.171, 3.959, 1.266], [12.302, 5.175, 2.58], [1.748, 7.831, 3.553], [13.264, 1.706, 5.224], [4.023, 6.844, 9.831], [7.667, 12.576, 5.639], [9.575, 14.059, 13.871], [0.46, 11.404, 1.684], [11.749, 1.158, 11.141], [3.63, 0.984, 11.378], [9.347, 7.405, 2.846], [6.238, 3.243, 8.619]]}}, "structure_as_vasp_had_left_it": {"cubic_cell_side_angstrom": 14.62, "positions_angstrom": {"Ge": [[2.584, 2.534, 9.177], [12.323, 5.871, 11.135], [2.554, 9.809, 2.033], [4.402, 10.773, 3.478], [5.989, 9.846, 8.136], [11.584, 11.086, 5.602], [10.508, 4.034, 4.248], [3.727, 10.957, 7.649], [3.114, 6.394, 1.704], [6.524, 4.568, 12.172], [9.733, 12.638, 8.798], [12.074, 3.925, 6.287], [1.267, 13.894, 6.977], [12.377, 7.671, 4.659], [8.073, 10.253, 13.645], [5.097, 13.104, 13.375], [9.267, 11.26, 2.409], [10.154, 10.258, 0.308], [1.594, 3.267, 5.318], [8.644, 12.18, 12.25], [14.021, 6.885, 9.626], [8.22, 3.402, 6.824], [8.213, 10.96, 7.663], [1.603, 13.072, 0.002], [5.98, 8.977, 4.207], [8.404, 9.526, 3.953], [9.61, 9.603, 6.12], [2.247, 2.423, 13.212], [11.67, 8.066, 12.131], [13.37, 2.766, 2.692], [10.118, 1.936, 7.578], [1.438, 0.3, 3.147], [9.935, 2.798, 12.139], [12.046, 2.963, 8.922]], "Sb": [[6.636, 5.787, 9.733], [1.409, 13.714, 10.929], [13.636, 8.195, 0.785], [9.675, 1.762, 2.938], [11.8, 12.245, 14.149], [13.772, 9.721, 12.636], [0.858, 5.308, 8.04], [7.71, 8.391, 11.774], [14.109, 11.206, 9.979], [7.482, 13.183, 1.693], [6.025, 7.693, 6.548], [10.994, 11.791, 11.008], [5.996, 11.051, 0.438], [8.407, 5.606, 5.111], [10.92, 7.703, 0.061], [5.305, 9.673, 10.724], [6.425, 14.561, 7.284], [6.119, 4.513, 3.497], [8.613, 0.396, 9.142], [10.137, 9.145, 10.204], [13.376, 3.863, 12.574], [6.337, 2.071, 0.158], [7.329, 2.007, 11.998], [1.033, 7.732, 11.667], [11.825, 1.426, 0.96], [3.018, 7.197, 6.953], [11.037, 3.981, 14.341], [12.709, 9.044, 8.564], [5.36, 13.249, 3.649], [10.662, 0.343, 5.433]], "Te": [[11.61, 12.206, 3.217], [7.791, 6.17, 13.807], [4.465, 4.074, 13.888], [3.87, 4.778, 5.607], [0.233, 6.021, 13.973], [0.271, 1.084, 8.815], [1.395, 3.011, 2.493], [3.418, 13.373, 8.628], [14.093, 5.637, 5.552], [2.915, 0.843, 5.385], [7.083, 1.69, 5.128], [12.009, 12.988, 7.427], [14.463, 14.613, 13.379], [1.644, 4.132, 11.146], [3.529, 14.387, 1.401], [6.373, 12.552, 10.94], [1.792, 9.639, 8.969], [10.133, 4.691, 10.13], [5.732, 7.1, 2.295], [3.191, 8.465, 14.51], [2.548, 11.15, 5.337], [2.842, 11.69, 12.725], [10.662, 7.279, 6.847], [13.844, 9.75, 5.867], [8.186, 3.947, 1.277], [12.306, 5.172, 2.589], [1.755, 7.851, 3.568], [13.278, 1.698, 5.224], [4.019, 6.876, 9.831], [7.695, 12.607, 5.638], [9.59, 14.065, 13.882], [0.45, 11.398, 1.677], [11.745, 1.152, 11.147], [3.637, 0.977, 11.391], [9.352, 7.408, 2.85], [6.231, 3.242, 8.631]]}}, "notes_on_the_results": {"why_null": "Values of youngs_modulus_gpa, bulk_modulus_gpa and shear_modulus_gpa that aren't known to be sound are left out."}, "run_times": ["melt and quench on a learned NEP in LAMMPS, and an anneal on PET-MAD-S 1.6, 6 runs (100 atoms): 895 to 1,491 s each on 4 vCPUs (AMD EPYC).", "r²SCAN+rVV10 relaxation in our DFT code, 6 runs (100 atoms): 50 to 134 s each on 8 vCPUs (AMD EPYC).", "r²SCAN optical spectrum and HSE06 levels in our DFT code, 6 runs (100 atoms): 115 to 187 s each on 16 vCPUs (AMD EPYC)."]}